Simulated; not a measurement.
{"material": "Mo₀.₇₅W₀.₂₅Te₂ on ZrSeS", "family": "stacked monolayers of transition-metal dichalcogenides", "design": {"first": "ZrSeS", "second": "Mo0.75W0.25Te2"}, "what": "The band offsets of one monolayer on another. The barrier for an electron is the second sheet's conduction edge less the first's, and for a hole the first's valence edge less the second's. Where a sheet's two faces are of different elements, the one named last faces the other sheet. A polar sheet's free structure may be given either way up. No sheet's stability was tested. Structures are Cartesian, in Å.", "method": "Each free sheet is relaxed in r²SCAN+rVV10 within its structure type, after a rough relaxation in PBEsol. Its band edges against the vacuum are HSE06's, with r²SCAN's shift by spin–orbit coupling. A slightly strained common cell, relaxed in r²SCAN+rVV10, adds the dipole that joining makes. It stands for a twisted or incommensurate stack, on which the spacing and binding depend. The sheets' mixing of states and screening of each other are left out, as are excitons, and an alloy is one ordered cell. All is in VASP, without spin polarisation.", "check_against_measurements": {"summary": "Five measured barriers for electrons, all between dichalcogenides of Mo, W or Pt, were missed by 0.07 eV on average, and the difference between two that share a sheet by 0.13 eV, against 0.29 for predicting no change. Three are differences of excitons' energies that neglect their binding, so are probably too small (Baranowski 2017, Catanzaro 2023, Zhao 2024), one is converted from a valence offset (Li 2021, with Goryca 2019's gaps), and the only one from tunnelling spectra was missed by 0.26 eV (Zhang 2025). No polar sheet, no sheet of Zr, Hf or Pd, and no gap or binding energy was checked.", "properties": {"barrier for electrons": {"bar": "missed, with only five measured junctions and four independent changes, where it asks for six of each (their error in a change was 0.13 eV, against 0.29 for predicting none)", "least_change_taken_as_resolved": "0.3 eV"}}, "failed": {"barrier for holes": "an error in a change of 1.12 eV, against a bar of 0.35 and 1.07 for predicting no change, mostly through three doubtful measurements among nine"}}, "caution": "Some of these results are doubtful; see the notes after them.", "first": {"name": "ZrSeS", "formula": "ZrSeS", "structure_type": "octahedra, like CdI₂", "edges_against_the_facing_vacuum_eV": {"r2SCAN": {"valence": -6.17, "conduction": -5.092}, "HSE06": {"valence": -6.421, "conduction": -4.932}, "HSE06_with_spin_orbit_shift": {"valence": -6.305, "conduction": -4.929}}, "edges_in_this_cell's_zone": ["Γ", "M"], "gap_eV": 1.376, "least_direct_gap_eV": 1.981, "vacuum_rise_from_far_to_facing_side_eV": -0.084, "before_relaxing": {"symbols": ["S", "Zr", "Se"], "cell": [[3.6751, 0.0, 0.0], [-1.83755, 3.18273, 0.0], [0.0, 0.0, 17.151943]], "positions": [[-0.0, 2.12182, 7.0], [0.0, 0.0, 8.450097], [1.83755, 1.06091, 10.151943]]}, "relaxed": {"symbols": ["S", "Zr", "Se"], "cell": [[3.73564, 0.0, 0.0], [-1.86782, 3.235159, 0.0], [0.0, 0.0, 17.006284]], "positions": [[-0.0, 2.156773, 7.0], [-0.0, 0.0, 8.38677], [1.86782, 1.078386, 10.006284]]}}, "second": {"name": "Mo0.75W0.25Te2", "formula": "Mo3WTe8", "structure_type": "trigonal prisms, with the metals ordered in a 2×2 cell", "edges_against_the_facing_vacuum_eV": {"r2SCAN": {"valence": -4.986, "conduction": -3.826}, "HSE06": {"valence": -5.167, "conduction": -3.675}, "HSE06_with_spin_orbit_shift": {"valence": -5.002, "conduction": -3.675}}, "edges_in_this_cell's_zone": ["K", "K"], "gap_eV": 1.328, "least_direct_gap_eV": 1.328, "vacuum_rise_from_far_to_facing_side_eV": 0.0, "before_relaxing": {"symbols": ["Te", "Mo", "Te", "Te", "Mo", "Te", "Te", "Mo", "Te", "Te", "W", "Te"], "cell": [[7.1788, 0.0, 0.0], [-3.5894, 6.217023, 0.0], [0.0, 0.0, 17.58497]], "positions": [[0.0, 2.072341, 7.0], [0.0, 0.0, 8.792485], [0.0, 2.072341, 10.58497], [-1.7947, 5.180853, 7.0], [-1.7947, 3.108512, 8.792485], [-1.7947, 5.180853, 10.58497], [3.5894, 2.072341, 7.0], [3.5894, 0.0, 8.792485], [3.5894, 2.072341, 10.58497], [1.7947, 5.180853, 7.0], [1.7947, 3.108512, 8.792485], [1.7947, 5.180853, 10.58497]]}, "relaxed": {"symbols": ["Te", "Mo", "Te", "Te", "Mo", "Te", "Te", "Mo", "Te", "Te", "W", "Te"], "cell": [[7.085791, 0.0, 0.0], [-3.542896, 6.136475, 0.0], [0.0, 0.0, 17.594649]], "positions": [[-0.000804, 2.045028, 7.001864], [-3.540286, 6.134969, 8.797324], [-0.000804, 2.045028, 10.592785], [-1.771448, 5.113729, 7.0], [-1.771448, 3.071251, 8.797324], [-1.771448, 5.113729, 10.594649], [3.543699, 2.045028, 7.001864], [-0.00261, 6.134969, 8.797324], [3.543699, 2.045028, 10.592785], [1.771448, 5.114657, 7.001864], [1.771448, 3.068238, 8.797324], [1.771448, 5.114657, 10.592785]]}}, "alignment": "type II, with electrons in ZrSeS and holes in Mo₀.₇₅W₀.₂₅Te₂, 0.26 eV apart", "barriers_from_first_into_second_eV": {"electron": 1.069, "hole": -1.118}, "stack": {"principal_strains": [[0.0264, 0.0264], [-0.0245, -0.0245]], "spacing_A": 3.577, "rigid_binding_meV_per_A2": 15.48, "rise_of_second_sheet_by_the_dipole_eV": -0.185, "before_relaxing": {"symbols": ["S", "Zr", "Se", "S", "Zr", "Se", "S", "Zr", "Se", "S", "Zr", "Se", "S", "Zr", "Se", "S", "Zr", "Se", "S", "Zr", "Se", "S", "Zr", "Se", "S", "Zr", "Se", "S", "Zr", "Se", "S", "Zr", "Se", "S", "Zr", "Se", "S", "Zr", "Se", "Te", "Mo", "Te", "Te", "Mo", "Te", "Te", "Mo", "Te", "Te", "W", "Te", "Te", "Mo", "Te", "Te", "Mo", "Te", "Te", "Mo", "Te", "Te", "W", "Te", "Te", "Mo", "Te", "Te", "Mo", "Te", "Te", "Mo", "Te", "Te", "W", "Te", "Te", "Mo", "Te", "Te", "Mo", "Te", "Te", "Mo", "Te", "Te", "W", "Te"], "cell": [[13.824775, 0.0, 0.0], [-6.912387, 11.972606, 0.0], [0.0, 0.0, 24.092933]], "positions": [[-1.595166, 9.516687, 10.006284], [-3.190332, 11.051636, 8.619514], [-3.722055, 8.902707, 7.0], [2.126889, 8.595717, 10.006284], [0.531723, 10.130667, 8.619514], [0.0, 7.981738, 7.0], [5.848944, 7.674747, 10.006284], [4.253777, 9.209697, 8.619514], [3.722055, 7.060768, 7.0], [9.570999, 6.753778, 10.006284], [7.975832, 8.288727, 8.619514], [7.44411, 6.139798, 7.0], [-0.531722, 5.832808, 10.006284], [-2.126888, 7.367758, 8.619514], [-2.658611, 5.218829, 7.0], [3.190333, 4.911838, 10.006284], [1.595167, 6.446788, 8.619514], [1.063444, 4.297859, 7.0], [6.912388, 3.990868, 10.006284], [5.317221, 5.525818, 8.619514], [4.785499, 3.376889, 7.0], [10.634443, 3.069899, 10.006284], [9.039276, 4.604849, 8.619514], [8.507554, 2.455919, 7.0], [0.531722, 2.148929, 10.006284], [-1.063444, 3.683879, 8.619514], [12.229609, 1.53495, 7.0], [4.253777, 1.227959, 10.006284], [2.658611, 2.762909, 8.619514], [2.126888, 0.61398, 7.0], [7.975832, 0.30699, 10.006284], [6.380666, 1.841939, 8.619514], [-1.063444, 11.665616, 7.0], [4.7855, 11.358626, 10.006284], [10.10272, 0.92097, 8.619514], [2.658611, 10.744647, 7.0], [-5.317221, 10.437656, 10.006284], [0.0, 0.0, 8.619514], [6.380666, 9.823677, 7.0], [-1.418096, 5.159491, 17.091069], [3.763649, 6.154833, 15.295609], [-1.418096, 5.159491, 13.500148], [2.038097, 5.158586, 17.092933], [0.312546, 6.154833, 15.295609], [2.038097, 5.158586, 13.498284], [10.677798, 2.164982, 17.091069], [2.038098, 3.166091, 15.295609], [10.677798, 2.164982, 13.500148], [0.310784, 2.164981, 17.091069], [-1.418097, 3.163151, 15.295609], [0.310784, 2.164981, 13.500148], [5.494291, 5.159491, 17.091069], [10.676036, 6.154833, 15.295609], [5.494291, 5.159491, 13.500148], [8.950485, 5.158586, 17.092933], [7.224934, 6.154833, 15.295609], [8.950485, 5.158586, 13.498284], [3.76541, 2.164982, 17.091069], [8.950485, 3.166091, 15.295609], [3.76541, 2.164982, 13.500148], [7.223171, 2.164981, 17.091069], [5.494291, 3.163151, 15.295609], [7.223171, 2.164981, 13.500148], [-4.87429, 11.145794, 17.091069], [0.307455, 12.141136, 15.295609], [-4.87429, 11.145794, 13.500148], [-1.418097, 11.144889, 17.092933], [-3.143647, 12.141136, 15.295609], [-1.418097, 11.144889, 13.498284], [7.221604, 8.151285, 17.091069], [-1.418096, 9.152394, 15.295609], [7.221604, 8.151285, 13.500148], [-3.14541, 8.151284, 17.091069], [-4.87429, 9.149454, 15.295609], [-3.14541, 8.151284, 13.500148], [2.038098, 11.145794, 17.091069], [7.219843, 12.141136, 15.295609], [2.038098, 11.145794, 13.500148], [5.494291, 11.144889, 17.092933], [3.76874, 12.141136, 15.295609], [5.494291, 11.144889, 13.498284], [0.309217, 8.151285, 17.091069], [5.494292, 9.152394, 15.295609], [0.309217, 8.151285, 13.500148], [3.766978, 8.151284, 17.091069], [2.038097, 9.149454, 15.295609], [3.766978, 8.151284, 13.500148]]}, "relaxed": {"symbols": ["S", "Zr", "Se", "S", "Zr", "Se", "S", "Zr", "Se", "S", "Zr", "Se", "S", "Zr", "Se", "S", "Zr", "Se", "S", "Zr", "Se", "S", "Zr", "Se", "S", "Zr", "Se", "S", "Zr", "Se", "S", "Zr", "Se", "S", "Zr", "Se", "S", "Zr", "Se", "Te", "Mo", "Te", "Te", "Mo", "Te", "Te", "Mo", "Te", "Te", "W", "Te", "Te", "Mo", "Te", "Te", "Mo", "Te", "Te", "Mo", "Te", "Te", "W", "Te", "Te", "Mo", "Te", "Te", "Mo", "Te", "Te", "Mo", "Te", "Te", "W", "Te", "Te", "Mo", "Te", "Te", "Mo", "Te", "Te", "Mo", "Te", "Te", "W", "Te"], "cell": [[13.824775, 0.0, 0.0], [-6.912387, 11.972606, 0.0], [0.0, 0.0, 24.162202]], "positions": [[-1.592957, 9.51574, 9.924659], [-3.188433, 11.051607, 8.578003], [-3.721187, 8.901564, 7.000627], [2.126055, 8.595383, 9.924548], [0.531647, 10.130099, 8.58036], [0.000222, 7.982491, 7.00027], [5.844612, 7.675557, 9.920774], [4.252622, 9.208589, 8.578147], [3.721704, 7.062065, 7.000652], [9.572616, 6.755115, 9.922139], [7.976371, 8.288242, 8.577338], [7.44266, 6.139341, 7.000314], [-0.528609, 5.836165, 9.91982], [-2.126803, 7.36879, 8.579558], [-2.65792, 5.219585, 7.000731], [3.19312, 4.910071, 9.918671], [1.593372, 6.447749, 8.578546], [1.064345, 4.299335, 7.000538], [6.912765, 3.990586, 9.923478], [5.31655, 5.5256, 8.579398], [4.786843, 3.375524, 7.0], [10.636848, 3.075254, 9.91517], [9.038762, 4.604866, 8.579127], [8.506926, 2.456998, 7.000146], [0.536067, 2.147378, 9.908831], [-1.064497, 3.685015, 8.57574], [12.228153, 1.53412, 7.000618], [4.254274, 1.220736, 9.917583], [2.659051, 2.763787, 8.575364], [2.127067, 0.613773, 7.000421], [7.973523, 0.307369, 9.92264], [6.381186, 1.841416, 8.579528], [-1.063931, 11.664279, 7.000539], [4.779869, 11.364109, 9.914155], [10.101756, 0.919835, 8.576465], [2.656451, 10.744666, 7.000536], [-5.323227, 10.432129, 9.915274], [0.00022, -0.000498, 8.578554], [6.380802, 9.823143, 7.000503], [-1.419324, 5.162743, 17.158864], [3.763113, 6.154354, 15.326082], [-1.42281, 5.159602, 13.498188], [2.037399, 5.159852, 17.160663], [0.309327, 6.155254, 15.327031], [2.032464, 5.159539, 13.495441], [10.674917, 2.163007, 17.159549], [2.037473, 3.168149, 15.331604], [10.676432, 2.158567, 13.501982], [0.312784, 2.164148, 17.161484], [-1.419644, 3.162966, 15.331628], [0.311056, 2.163921, 13.509695], [5.494349, 5.162186, 17.157659], [-3.151474, 6.155424, 15.32637], [5.492909, 5.163149, 13.492263], [8.949975, 5.158483, 17.159921], [7.224957, 6.154442, 15.325643], [8.949886, 5.156502, 13.490782], [3.764534, 2.164975, 17.158942], [8.949805, 3.165478, 15.327047], [3.761931, 2.168465, 13.499562], [7.225393, 2.163471, 17.157517], [5.496321, 3.165041, 15.32651], [7.225583, 2.16265, 13.492103], [-4.8727, 11.1482, 17.159686], [7.221517, 0.168677, 15.325063], [-4.871082, 11.152975, 13.502493], [-1.417106, 11.145017, 17.159121], [3.771158, 0.171548, 15.328777], [-1.416643, 11.14811, 13.488982], [7.220573, 8.14972, 17.157962], [-1.418437, 9.153697, 15.324288], [7.223443, 8.15161, 13.495211], [-3.142781, 8.150381, 17.157283], [-4.872148, 9.150616, 15.327555], [-3.142762, 8.152287, 13.49135], [2.03784, 11.146931, 17.157248], [0.308837, 0.168249, 15.333551], [2.041087, 11.144558, 13.492489], [5.49447, 11.143469, 17.162202], [10.682129, 0.165305, 15.329855], [5.498809, 11.142771, 13.502317], [0.306976, 8.150647, 17.156285], [5.495712, 9.149783, 15.32816], [0.305235, 8.149846, 13.489615], [3.768854, 8.149495, 17.157545], [2.039128, 9.147605, 15.324844], [3.770008, 8.148877, 13.492075]]}}, "notes_on_the_results": {"known_limit": "The telluride alloy of Mo and W is in its prismatic form. Grown crystals with over about 8% of W are distorted semimetals instead (Rhodes et al., arXiv:1610.02480).", "warnings": ["Whatever its alignment is said to be, the junction has next to no gap, by HSE06's or r²SCAN's edges or at the k-points of the strained stack. Electrons can then cross between the sheets, which the stack's coarse k-mesh counts badly, so the dipole, the barriers and the type of alignment are unreliable."]}, "run_times": ["r²SCAN+rVV10 relaxation of a free sheet in VASP, on 9×9 k-points (3 atoms): 398 s on 16 vCPUs (AMD EPYC).", "r²SCAN and HSE06 bands of a free sheet in VASP, on 12×12 k-points (3 atoms): 125 s on 16 vCPUs (Intel Xeon).", "r²SCAN bands of a free sheet with spin–orbit coupling in VASP, on 24×24 k-points (3 atoms): 272 s on 16 vCPUs (AMD EPYC).", "r²SCAN+rVV10 relaxation of a free sheet in VASP, on 5×5 k-points (12 atoms): 1,678 s on 16 vCPUs (AMD EPYC).", "r²SCAN and HSE06 bands of a free sheet in VASP, on 6×6 k-points (12 atoms): 240 s on 60 vCPUs (AMD EPYC).", "r²SCAN bands of a free sheet with spin–orbit coupling in VASP, on 6×6 k-points (12 atoms): 184 s on 60 vCPUs (Intel Xeon).", "r²SCAN+rVV10 search for the stack's spacing in VASP, on 2×2 k-points (87 atoms): 8,282 s on 60 vCPUs (Intel Xeon).", "r²SCAN+rVV10 relaxation of the stack in VASP, on 2×2 k-points (87 atoms): 2,630 s on 60 vCPUs (AMD EPYC).", "r²SCAN+rVV10 energy and dipole of the stack in VASP, on 2×2 k-points (87 atoms): 1,923 s on 60 vCPUs (AMD EPYC).", "r²SCAN+rVV10 energy and dipole of the stack's lower sheet in VASP, on 2×2 k-points (39 atoms): 447 s on 60 vCPUs (AMD EPYC).", "r²SCAN+rVV10 energy and dipole of the stack's upper sheet in VASP, on 2×2 k-points (48 atoms): 921 s on 60 vCPUs (AMD EPYC)."]}